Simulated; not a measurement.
{"formula": "Pb2OsO5(OH)", "space_group": "Cm", "property": "a calculation that gave no result", "of": {"calculation": "magnetocrystalline anisotropy", "settings": {"functional": "r2SCAN", "self-consistent": false}}, "method": {"name": "magnetocrystalline anisotropy, for the crystal as relaxed in r²SCAN", "program": "dft"}, "notes": ["The remaining notes are on the crystal's structure and ground state.", "With spin–orbit coupling a gap in r²SCAN is usually too narrow, so it needn't be nearer the real one than the gap without.", "r²SCAN can choose the wrong magnetic order, or give one to a crystal that really has none."], "caution": "The crystal's structure or ground state is in some doubt; see the notes after the results.", "structure": {"cell": {"a": 7.567, "b": 9.191, "c": 5.213, "beta": 130.7}, "sites": [["Pb", "4b", 0, 0.2042, 0], ["Os", "2a", 0.4647, 0, 0.3871], ["O", "2a", 0.1391, 0, 0.8646], ["O", "2a", 0.2169, 0, 0.3913], ["O", "2a", 0.5686, 0, 0.1719], ["O", "2a", 0.7337, 0, 0.8253], ["O", "4b", 0.4473, 0.2067, 0.3936], ["H", "2a", 0.1585, 0, 0.6968]], "relaxed_in": "r²SCAN", "starting_structure": "a calculated one from the Alexandria database"}, "ground_state": {"method": "r²SCAN", "program": "dft", "energy_above_hull_meV_per_atom": 0, "magnetic_order": "antiferromagnetic"}, "notes_on_the_results": {"notes": ["The anisotropy is not settled, since second variation couldn't be solved, and self-consistent runs alone aren't made for an order of so low a symmetry. The finest k-mesh has 63 points, with a smearing of 0.05 eV.", "The remaining notes are on the crystal's structure and ground state.", "In r²SCAN, a gap as narrow as this crystal's is often half the real one, or less."]}, "run_times": {"this_calculation": ["r²SCAN single point with force-theorem magnetic anisotropy, stopped by an error (20 atoms, 63 k-points, spin-polarised): 79 s on 16 vCPUs (Intel Xeon).", "r²SCAN single point (20 atoms, 63 k-points, spin-polarised): 39 s on 16 vCPUs (Intel Xeon).", "pymatgen, Ewald sums of magnetic dipoles: 1 s on 4 vCPUs (Intel Xeon).", "Together these used 32 vCPU-minutes."]}}